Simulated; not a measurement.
{"formula": "BaAg4Se3", "space_group": "Cmcm", "property": "large polarons", "method": {"name": "r²SCAN, by Fröhlich's model and Feynman's solution of it, from the band masses, the Born charges and the vibrations at Γ", "program": "dft", "known_error": "In our tests on six simple semiconductors and halides, the electrons' coupling lay within 20% of the value that follows from measurements in five (listed by Devreese, arXiv:cond-mat/0004497) and was half of it in CuCl (whose measured phonon we took from memory), and holes, edges of d or f bands and compounds of Pb, Bi or Po weren't tested."}, "notes": ["Spin–orbit coupling is left out. Where an edge is made of the levels of Se, other than s levels, it can change that carrier's mass severalfold, and the other values change with the mass.", "Masses are in electron masses, at the polar phonons' energy from each band edge, and α is the Fröhlich coupling. The model leaves out short-range forces, which can trap a carrier whatever its α.", "The remaining notes are on the crystal's structure and ground state.", "r²SCAN puts Cu's and Ag's filled d levels too high, so such a compound's gap is typically 0.6 to 1.1 eV too narrow, and can close."], "caution": "Some of these results are doubtful; see the notes after them.", "values": {"electron_frohlich_coupling": null, "electron_polaron_binding_meV": null, "electron_polaron_mass_m_e": null, "hole_frohlich_coupling": null, "hole_polaron_binding_meV": null, "hole_polaron_mass_m_e": null, "mean_longitudinal_polar_phonon_meV": null}, "structure": {"cell": {"a": 4.488, "b": 15.261, "c": 11.316}, "sites": [["Ag", "8f", 0, -0.0016, 0.1264], ["Ag", "8f", 0, 0.4035, 0.01], ["Ba", "4c", 0, 0.754, 0.25], ["Se", "4c", 0, 0.4244, 0.25], ["Se", "8f", 0, 0.1638, 0.0625]], "relaxed_in": "r²SCAN", "starting_structure": "a calculated one, made by putting other elements into a structure from the Materials Project or the Crystallography Open Database and relaxing it with the learned potential PET-OMat"}, "ground_state": {"method": "r²SCAN", "program": "dft", "energy_above_hull_meV_per_atom": 13, "magnetic_order": "none"}, "notes_on_the_results": {"notes": ["A polar vibration is so soft that the coupling depends on small errors in the forces. The lowest polar one lies at 13 cm⁻¹, and its kinetic energy is 67% Ag and 29% Se. Adding (2.5 meV)² to the square of each vibration's energy changes the coupling by more than our limit of 8%.", "ε∞ is 9.49 and ε₀ is too large to be sure of, and 1/ε∞ − 1/ε₀, as a mean over directions, is 0.0815. The longitudinal polar modes that screen most lie between 3 and 21 meV. One mean stands for them only roughly. Of all this, only ε∞ counts as a value.", "Electrons, at Γ: the conductivity mass is 0.17, and α uses ⟨√m⟩² = 0.18. Summed over the polar modes, α is 1.39, and with a mean phonon of 10 meV the length √(ħ/2mω) is 47.3 Å. The polaron is bound by 13.7 meV, and its mass is 0.22. None of these numbers for the electrons counts as a value, since they rest on that soft vibration.", "Holes, at Γ: the conductivity mass is 0.24, and α uses ⟨√m⟩² = 0.39. Summed over the polar modes, α is 2.15, and with a mean phonon of 9 meV the length √(ħ/2mω) is 32.1 Å. The polaron is bound by 21.0 meV, and its mass is 0.49. With the band's anisotropy, the coupling is taken to add to the polaron's mass as α = 3.24 would in a round band. By direction and band, the masses run from about 0.089 to 1.4 or more, so one mass stands for them only roughly. None of these numbers for the holes counts as a value, since they rest on that soft vibration.", "The lowest vibration at Γ, at 13 cm⁻¹, is too near zero to tell whether the crystal would distort.", "With so narrow a calculated gap, ε∞ and a light band's mass can be far off, and the polarons' values with them."]}, "run_times": {"this_property": ["r²SCAN DFPT Γ-point phonons, permittivity and Born charges with their ground state (16 atoms, 120 k-points, further k-points of its own for the field's response): 5.8 min on 16 vCPUs (Intel Xeon).", "r²SCAN DFPT Γ-point phonons with their ground state (16 atoms, 432 k-points): 16 min on 16 vCPUs (Intel Xeon).", "r²SCAN single point with band energies (16 atoms, 81 k-points, bands at 56 k-points): 10 s on 16 vCPUs (AMD EPYC).", "Together these used 5.8 vCPU-hours."]}}